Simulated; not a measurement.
{"material": "amorphous Al₂O₃", "defect": "Rh in place of Al", "method": "These results are calculated by density functional theory, in the hybrid HSE06 unless a key names another functional. The film is modelled by 6 periodic cells, with no surface, which were chosen from 8 for a low energy and a wide gap. First the learned potential PET-MAD-S 1.6 quenched them from the melt at about 60 K/ps, with springs to keep hot anions from pairing. r²SCAN then aged each by keeping whichever of over 100 local disturbances lowered it, and r²SCAN+rVV10 relaxed it to zero stress. Plain r²SCAN then relaxed its atoms once more. Each site is a random Al atom of a cell. The film only relaxes about the defect, and isn't melted or annealed with it, so an impurity that was there during growth may be bonded otherwise. Our plane-wave PAW DFT code relaxed each charge at fixed volume and spin, first in r²SCAN (500 eV) from distorted starts and from the neighbouring charges' structures, and then in HSE06 (450 eV) from the best of those, at the k-point (¼, ¼, ¼), with Γ too for the band edges. Spin–orbit coupling and zero-point motion are left out. Charged cells have Kumagai and Oba's correction, and vertical levels that of Gake et al., both in our own code, with the film's dielectric constants from perturbation theory in r²SCAN, at Γ in one to three of its cells.", "known_error": "In our tests, mostly on vacancies, H and main-group guests in oxides and nitrides, a site's thermodynamic level in HSE06 moved by 0.05 eV in VASP at the same structures (root mean square), by 0.2 in a cell four times as large, and by 0.2 with 60% more starts, which moved a mean of six sites by 0.1. Most hardly moved, and a few by 1 eV or more. Those starts moved HSE06's vertical levels by 0.4 eV, and formation energies in both HSE06 and r²SCAN by 0.2, apart from two sites in Si₃N₄. Where we compared them, HSE06's gaps of such cells lay from about 1.5 eV under measured ones (SiO₂ and AlN) to about 1 over (Nb₂O₅), so whether a level near an edge is in a real film's gap isn't settled.", "check_against_measurements": "In HSE06, eleven vertical levels in amorphous oxides were 0.9 eV from measured absorption, photoemission and detrapping energies (root mean square), which misses our bar of 0.6, though an absorption also has the attraction that these leave out. The error in a change was 1.2 eV, against 2.1 for predicting none. HSE06's thermodynamic levels in two silicate glasses failed against redox potentials in melts: under 80% of pairs were in order, and changes were worse than predicting none. A melt compensates each charge and these cells don't, and the errors follow the defect's charge, by about 1 eV for each unit.", "definitions": "A level is the Fermi level at which two relaxed charges are equal in energy, whatever barrier lies between them. A vertical level keeps the atoms of its first charge, and has no attraction between electron and hole. Each method's edges are its own highest filled and lowest empty levels of the same cell with nothing added. They can be tail states, and they and the film's own traps can lie on the miscoordinated atoms that a fast quench leaves. U is the level at which a charge gains an electron less that at which it loses one. It is given only at sites where every carrier is on or beside the defect, and the spin on the Rh changes in both steps with no bond between anions made or broken, so its mean needn't be the difference of the mean levels. A carrier counts as spread if under about half of it lies in a sphere of 15 atoms' volume. So small a cell can't hold a shallow, hydrogen-like state. A state with no unpaired electron is spin-restricted. Each method has its own state of each charge, which is the lowest that it found, except that one with a spread carrier has to be 0.7 eV lower to count, and one with a carrier trapped elsewhere 0.5 eV. Charges that weren't tried can be lower, as the film itself can trap further carriers. A bond is any contact within 0.45 Å of the covalent radii's sum that no third atom bridges at over 80°. Formation energies have the Fermi level at the method's own valence edge, and exchange atoms with fcc Rh and fcc Al. They leave out what the glass itself gained, where undoing the defect shows a gain. If the Rh held all the change, its formal valence would be the charge plus 3. An atom's spin or share is that in its Voronoi cell.", "charges_tried": ["+1", "0", "−1", "−2"], "site": "3 of 6", "place_angstrom": [8.14, 10.13, 8.16], "bonds_of_the_Al_that_was_there_in_r2scan": "O at 1.77, O at 1.81, O at 1.89, O at 1.89, O at 1.90 Å", "the_host_cells_atoms_by_number_of_bonds_in_r2scan": {"Al": {"4": 24, "5": 19, "6": 1}, "O": {"2": 4, "3": 59, "4": 3}}, "structure_before_relaxing_made_from_the_r2scan_host": {"lattice_angstrom": [[10.36, -0.039, 0.271], [-0.034, 10.699, -0.003], [0.277, 0.0, 10.578]], "positions_angstrom": {"Al1": [6.64, 3.49, 2.89], "Al2": [4.87, 0.6, 7.61], "Al3": [2.27, 4.06, 1.76], "Al4": [3.29, 3.56, 9.6], "Al5": [0.26, 8.84, 6.88], "Al6": [3.86, 2.22, 3.16], "Al7": [3.17, 7.87, 3.93], "Al8": [5.97, -0.2, 2.23], "Al9": [10.06, 8.43, 10.14], "Al10": [8.07, 2.17, 9.55], "Al11": [4.71, -0.04, 4.65], "Al12": [0.46, 6.26, 5.13], "Al13": [3.46, 5.35, 4.43], "Al14": [5.37, 5.02, 0.51], "Al15": [1.55, 4.8, 7.58], "Al16": [7.13, 4.72, 5.48], "Al17": [10.1, 0.79, 10.67], "Al18": [1.89, 7.46, 0.78], "Al19": [8.29, 7.27, 4.02], "Al20": [7.85, 9.95, 4.78], "Al21": [5.95, 6.98, 3.01], "Al22": [2.87, 0.37, 9.79], "Al23": [0.23, 5.87, 2.11], "Al24": [1.54, 1.74, 7.71], "Al25": [4.91, 2.13, 0.48], "Al26": [2.73, 7.64, 8.69], "Al27": [7.89, 6.03, 0.9], "Al28": [6.01, 8.45, 6.64], "Al29": [8.56, 1.35, 2.71], "Al30": [9.77, 3.57, 4.16], "Al31": [2.48, 9.98, 6.29], "Al32": [5.62, 10.11, 9.77], "Al33": [0.95, 1.42, 2.79], "Al34": [4.57, 7.96, 0.97], "Al35": [2.71, 10.08, 2.18], "Al36": [9.54, 3.67, 7.27], "Al37": [4.51, 5.61, 7.4], "Al38": [10.14, 9.27, 2.44], "Al39": [4.81, 3.06, 5.75], "Al40": [7.15, 7.49, 9.43], "Al41": [9.93, 0.85, 5.75], "Al42": [10.46, 4.06, 10.46], "Al43": [6.22, 3.58, 8.28], "O44": [9.73, 6.1, 3.99], "O45": [8.01, 3.18, 8.09], "O46": [0.76, 10.31, 5.93], "O47": [9.71, 9.16, 8.56], "O48": [5.12, 10.07, 6.33], "O49": [7.03, 6.0, 4.34], "O50": [5.39, 2.39, 2.24], "O51": [5.5, 8.72, 2.36], "O52": [8.98, 8.91, 3.73], "O53": [2.1, 6.56, 4.51], "O54": [1.24, 0.91, 9.28], "O55": [1.8, 3.81, 10.6], "O56": [6.08, 3.57, 4.6], "O57": [1.96, 5.85, 1.54], "O58": [8.75, 4.0, 5.64], "O59": [3.99, 3.88, 0.65], "O60": [2.33, 10.07, 0.54], "O61": [8.89, 0.64, 4.27], "O62": [9.52, 5.29, 1.0], "O63": [4.83, 7.33, 7.3], "O64": [8.72, 0.54, 9.47], "O65": [9.81, 9.76, 0.74], "O66": [3.24, 9.4, 4.8], "O67": [7.5, 0.5, 1.72], "O68": [6.82, 5.84, 10.0], "O69": [4.52, 6.76, 4.11], "O70": [0.61, 4.18, 2.72], "O71": [6.48, 0.24, 8.48], "O72": [6.27, 4.9, 6.99], "O73": [6.35, -0.06, 4.04], "O74": [3.4, 4.04, 3.31], "O75": [10.36, 2.04, 7.15], "O76": [5.26, 6.37, 12.15], "O77": [8.5, 10.51, 6.46], "O78": [2.94, 0.8, 7.09], "O79": [3.82, 1.87, 9.85], "O80": [7.62, 7.09, 2.31], "O81": [2.41, 2.12, 2.14], "O82": [4.13, 1.72, 4.85], "O83": [1.13, 10.33, 2.92], "O84": [2.72, 6.01, 7.96], "O85": [10.08, 7.45, 6.29], "O86": [6.79, 4.61, 1.56], "O87": [3.88, 4.59, 5.97], "O88": [6.04, 8.53, 10.32], "O89": [5.19, 0.34, 0.63], "O90": [4.09, 0.24, 2.92], "O91": [7.08, 8.35, 5.21], "O92": [0.41, 2.14, 4.32], "O93": [2.04, 8.68, 7.39], "O94": [2.98, 8.29, 2.2], "O95": [10.09, 1.34, 1.84], "O96": [8.33, 3.04, 3.17], "O97": [6.45, 2.78, 9.97], "O98": [4.09, 10.17, 8.88], "O99": [7.21, 8.49, 7.98], "O100": [10.36, 4.52, 8.72], "O101": [8.67, 7.4, 10.3], "O102": [3.35, 7.56, -0.3], "O103": [0.7, 4.76, 6.04], "O104": [5.34, 2.32, 7.24], "O105": [2.33, 3.29, 8.04], "O106": [1.25, 7.65, 9.76], "O107": [4.68, 4.48, 8.83], "O108": [9.48, 2.62, 10.47], "O109": [10.73, 7.66, 2.03], "Rh110": [8.14, 10.13, 8.16]}}, "gap_in_hse06_ev": 5.53, "gap_in_r2scan_ev": 4.41, "levels": [{"charges": "+1/0", "above_valence_edge_in_hse06_ev": 1.4, "below_conduction_edge_in_hse06_ev": 4.13, "above_valence_edge_in_r2scan_ev": 0.77}, {"charges": "0/−1", "above_valence_edge_in_hse06_ev": 2.72, "below_conduction_edge_in_hse06_ev": 2.81, "above_valence_edge_in_r2scan_ev": 1.98}, {"charges": "−1/−2", "above_valence_edge_in_hse06_ev": 4.37, "below_conduction_edge_in_hse06_ev": 1.15, "above_valence_edge_in_r2scan_ev": 3.46}], "vertical_levels": [{"from_charge": "+1", "to_charge": "0", "above_valence_edge_in_hse06_ev": 2.57, "below_conduction_edge_in_hse06_ev": 2.96}, {"from_charge": "0", "to_charge": "+1", "above_valence_edge_in_hse06_ev": 0.22, "below_conduction_edge_in_hse06_ev": 5.31}, {"from_charge": "0", "to_charge": "−1", "above_valence_edge_in_hse06_ev": 4.45, "below_conduction_edge_in_hse06_ev": 1.08}, {"from_charge": "−1", "to_charge": "0", "above_valence_edge_in_hse06_ev": 1.37, "below_conduction_edge_in_hse06_ev": 4.16}, {"from_charge": "−1", "to_charge": "−2", "above_valence_edge_in_hse06_ev": 5.93, "below_conduction_edge_in_hse06_ev": -0.41, "notes_on_hse06": ["Here it lies within the conduction band."]}, {"from_charge": "−2", "to_charge": "−1", "above_valence_edge_in_hse06_ev": 2.88, "below_conduction_edge_in_hse06_ev": 2.65}], "u_by_charge_in_hse06_ev": {"0": 1.32, "−1": 1.66}, "states_in_hse06": [{"charge": "+1", "unpaired_electrons": 1, "carriers": "on or beside the defect", "lowest_of_the_charges_tried_at_fermi_levels": "below 1.40 eV", "formation_energy_in_r2scan_ev": 6.85, "correction_included_in_hse06_ev": 0.41, "bonds_of_the_added_Rh": "O at 1.85, O at 1.87, O at 1.96, O at 1.97, O at 2.00 Å", "atoms_with_most_spin": [{"atom": "Rh110", "spin": 0.65}, {"atom": "O64", "spin": 0.11, "from_the_added_atom_angstrom": 1.9, "bonds": "Al at 1.77, Rh at 1.85, Al at 1.88 Å"}, {"atom": "O99", "spin": 0.1, "from_the_added_atom_angstrom": 2.0, "bonds": "Al at 1.79, Al at 1.82, Rh at 1.96 Å"}], "other_minima": [{"uncorrected_energy_over_this_in_hse06_ev": 0.72, "unpaired_electrons": 3}], "unpaired_electrons_tried_in_either_method": [1, 3, 5], "starts": {"HSE06": 2, "r²SCAN": 11}, "largest_force_ev_per_angstrom": 0.03, "relaxed_positions_of_atoms_that_moved_over_0.15_angstrom": {"O47": [9.87, 9.16, 8.59], "O61": [8.83, 0.63, 4.41], "O99": [7.19, 8.37, 7.9], "Rh110": [8.13, 10.04, 8.32]}}, {"charge": "0", "unpaired_electrons": 0, "carriers": "on or beside the defect", "lowest_of_the_charges_tried_at_fermi_levels": "above 1.40 eV and below 2.72 eV", "formation_energy_in_r2scan_ev": 7.62, "bonds_of_the_added_Rh": "O at 1.89, O at 1.98, O at 1.98, O at 2.01, O at 2.04 Å", "other_minima": [{"uncorrected_energy_over_this_in_hse06_ev": 0.23, "unpaired_electrons": 2}], "unpaired_electrons_tried_in_either_method": [0, 2, 4], "starts": {"HSE06": 2, "r²SCAN": 13}, "largest_force_ev_per_angstrom": 0.046, "relaxed_positions_of_atoms_that_moved_over_0.15_angstrom": {"Al5": [-0.04, 8.98, 6.67], "O47": [9.86, 9.17, 8.59], "O61": [8.77, 0.68, 4.45], "O64": [8.68, 0.63, 9.64], "O77": [8.72, 10.07, 6.47], "O85": [9.99, 7.48, 6.14], "O99": [7.19, 8.3, 7.84], "Rh110": [8.11, 10.05, 8.35]}}, {"charge": "−1", "unpaired_electrons": 1, "carriers": "on or beside the defect", "lowest_of_the_charges_tried_at_fermi_levels": "above 2.72 eV and below 4.37 eV", "formation_energy_in_r2scan_ev": 9.6, "correction_included_in_hse06_ev": 0.03, "bonds_of_the_added_Rh": "O at 1.93, O at 2.03, O at 2.04, O at 2.09, O at 2.29 Å", "atoms_with_most_spin": [{"atom": "Rh110", "spin": 0.8}], "unpaired_electrons_tried_in_either_method": [1, 3], "starts": {"HSE06": 1, "r²SCAN": 12}, "largest_force_ev_per_angstrom": 0.035, "relaxed_positions_of_atoms_that_moved_over_0.15_angstrom": {"Al5": [-0.45, 9.04, 6.45], "Al19": [8.42, 7.25, 4.13], "Al21": [6.03, 7.11, 3.12], "Al28": [5.97, 8.35, 6.51], "Al31": [2.36, 9.84, 6.36], "O44": [9.78, 5.86, 3.94], "O47": [9.83, 8.94, 8.45], "O63": [4.78, 7.23, 7.08], "O64": [8.83, 0.66, 9.49], "O70": [0.64, 4.07, 2.59], "O71": [6.4, 0.37, 8.57], "O77": [8.63, 10.18, 6.28], "O85": [9.76, 7.51, 5.83], "O91": [6.94, 8.35, 4.98], "O93": [2.15, 8.54, 7.42], "O99": [7.16, 8.13, 7.79], "Rh110": [8.03, 9.91, 8.47]}}, {"charge": "−2", "unpaired_electrons": 0, "carriers": "on or beside the defect", "lowest_of_the_charges_tried_at_fermi_levels": "above 4.37 eV", "formation_energy_in_r2scan_ev": 13.06, "correction_included_in_hse06_ev": 0.53, "bonds_of_the_added_Rh": "O at 1.93, O at 2.06, O at 2.06, O at 2.10, Al at 2.48 Å", "other_minima": [{"uncorrected_energy_over_this_in_hse06_ev": 1.01, "unpaired_electrons": 2}], "unpaired_electrons_tried_in_either_method": [0, 2, 4], "starts": {"HSE06": 2, "r²SCAN": 13}, "largest_force_ev_per_angstrom": 0.021, "relaxed_positions_of_atoms_that_moved_over_0.15_angstrom": {"Al5": [-0.52, 9.06, 6.43], "Al10": [7.97, 1.99, 9.47], "Al19": [8.4, 7.27, 4.15], "Al20": [7.82, 9.98, 4.59], "Al21": [6.02, 7.1, 3.11], "Al22": [3.0, 0.32, 9.71], "Al26": [2.62, 7.54, 8.81], "Al31": [2.4, 9.85, 6.43], "Al32": [5.87, 10.12, 9.82], "O44": [9.77, 5.81, 3.95], "O47": [9.75, 8.78, 8.4], "O48": [5.29, 10.12, 6.35], "O49": [7.13, 6.01, 4.49], "O63": [4.75, 7.24, 6.95], "O64": [8.97, 0.57, 9.38], "O70": [0.63, 4.03, 2.58], "O71": [6.59, 0.61, 8.66], "O77": [8.68, 10.25, 6.16], "O85": [9.74, 7.53, 5.77], "O91": [6.96, 8.39, 4.98], "O93": [2.22, 8.65, 7.59], "O98": [4.32, 10.21, 8.91], "O99": [7.11, 8.04, 7.81], "O106": [1.19, 7.52, 9.89], "Rh110": [7.98, 9.81, 8.55]}}]}